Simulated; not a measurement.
{"formula": "ThC", "space_group": "Fm-3m", "property": "relaxed structure and ground state", "method": {"name": "vdW-DF-cx", "program": "VASP 6.6.1", "in_general": "The crystal is relaxed with density functional theory in VASP, a plane-wave PAW code, using vdW-DF-cx, a nonlocal van der Waals functional, with spin. DFT starts from a learned potential's guess (PET-MAD or PET-OMat) where that lies near the starting structure, and from the starting structure too where the guess goes far. A few collinear magnetic orders are tried wherever a moment survives, and the relaxation keeps the starting symmetry unless such an order lowers it. All this is at 0 K, for perfectly ordered crystals, without zero-point energy, spin–orbit coupling or a Hubbard U. VASP gives the energies, forces and stresses, and our own optimiser moves the atoms and the cell, with the stress corrected for the finite cutoff."}, "notes": ["Thorium has no stable isotope, so this crystal is radioactive."], "values": {"volume_Å3_per_atom": 18.73, "density_g_per_cm3": 10.82, "formation_energy_eV_per_atom": -0.359, "band_gap_eV": 0.0, "magnetic_order": "none"}, "structure": {"cell": {"a": 5.312}, "sites": [["Th", "4a", 0, 0, 0], ["C", "4b", 0.5, 0.5, 0.5]], "relaxed_in": "vdW-DF-cx", "starting_structure": "a calculated one from the Materials Project", "before_relaxation": {"space_group": "Fm-3m", "cell": {"a": 5.363}, "sites": [["Th", "4a", 0, 0, 0], ["C", "4b", 0.5, 0.5, 0.5]]}}, "notes_on_the_results": {"notes": ["Relaxed ThC: space group Fm-3m, 2 atoms in the primitive cell, 18.73 Å³ per atom, 10.82 g/cm³", "Neighbours: Th has 6 C at 2.66 Å and 12 Th at 3.76 Å [ThC₆ octahedron]. C has 6 Th at 2.66 Å.", "Formation energy: −0.359 eV per atom, from fcc Th (space group Fm-3m) and graphite (space group P6_3/mmc).", "Magnetism: no moments. No lower state came from starting with parallel spins.", "Band gap (vdW-DF-cx): none, so it is a metal. The density of states at the Fermi level, averaged over about 0.1 eV, is 0.52 per eV per atom."]}, "run_times": {"this_calculation": ["VASP, vdW-DF-cx single point, 3 runs (2 atoms, light settings): from 11 s (5×5×5 k-mesh, spin-polarised) to 21 s (1,024 k-points, spin-polarised) on 16 vCPUs, summing to 44 s.", "The learned potential PET-OMat, finite-difference Hessian to precondition DFT's relaxation, 2 runs (2 atoms): 8 s each on 4 vCPUs (AMD EPYC).", "VASP, vdW-DF-cx relaxation, 2 runs (2 atoms, 3 steps): 44 s (11×11×11 k-mesh) and 53 s (14×14×14 k-mesh) on 16 vCPUs (AMD EPYC).", "VASP, vdW-DF-cx single point with band energies (2 atoms, 11×11×11 k-mesh, bands at 108 k-points): 16 s on 16 vCPUs (AMD EPYC).", "Together these used 43 vCPU-minutes."]}}